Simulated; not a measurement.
{"formula": "PtTeSe4", "space_group": "C2/m", "property": "point defect", "of": {"defect": "Al on Te's site"}, "method": {"name": "r²SCAN+rVV10 supercell at one k-point, searched from several starting structures in PBEsol, corrected for its size, and set against HSE06's band edges", "program": "VASP 6.6.1, with our DFT code for the band edges and the permittivity, and pydefect 0.10.1 for the correction", "known_error": "Twenty-four acceptors' levels were 0.26 eV from measured ones on average, and mostly too deep; formation energies were 0.5 eV off for Schottky and Frenkel pairs, nearly all in halides, and a like calculation of neutral oxygen vacancies was 0.8 eV off."}, "notes": ["This method can miss carriers that trap themselves on low-spin Co in its oxides, so it may miss one on Pt here, and a shallow level may in truth be deep.", "Only the nearest neighbours are listed, so longer bonds may be left out.", "The remaining notes are on the crystal's structure and ground state.", "Without spin–orbit coupling, a narrow gap in r²SCAN+rVV10 of a compound of Sb, Te, Hg or Tl can be too wide as well as too narrow."], "caution": "Some of these results are doubtful; see the notes after them.", "structure": {"cell": {"a": 12.075, "b": 3.797, "c": 6.588, "beta": 101.02}, "sites": [["Pt", "2a", 0, 0, 0], ["Te", "2d", 0, 0.5, 0.5], ["Se", "4i", 0.1329, 0, 0.3474], ["Se", "4i", 0.3791, 0, 0.0923]], "relaxed_in": "r²SCAN+rVV10", "starting_structure": "a calculated one from the Open Quantum Materials Database"}, "values": {"host_band_gap_eV": 0.43, "stable_charges": [0, -1], "transition_levels": [{"charges": "0/-1", "above_valence_band_eV": 0.01, "below_conduction_band_eV": 0.42, "kind": "shallow acceptor"}], "formation_energy_with_fermi_level_at_valence_band_top_eV": {"0": -0.2, "-1": -0.2}, "formation_energy_with_fermi_level_in_mid_gap_eV": -0.41, "growth_for_these_energies": {"favours_the_defect": "most", "chemical_potentials_from_elements_at_0_K_eV": {"Al": -2.49, "Te": -0.04}, "in_equilibrium_with": ["the phases into which the crystal would decompose, in its place", "elemental Se", "solid TeSe₂ from the Materials Project", "solid Al₂TeSe₄ from Alexandria"]}}, "ground_state": {"method": "r²SCAN+rVV10", "program": "our DFT code", "energy_above_hull_meV_per_atom": 63, "magnetic_order": "none"}, "notes_on_the_results": {"notes": ["Its formation energy is below zero at every Fermi level, so either the crystal takes up this defect in bulk, or a competing phase that would limit it isn't listed.", "Charges from +1 to −3 were calculated, in a supercell of 48 atoms whose images lie 10.1 Å apart. There, at one mean-value k-point, away from Γ, VASP relaxed 14 defect structures with PBEsol, and then, with r²SCAN+rVV10, the best at each charge that the defect held. A relaxation stops, often at its first step in the second functional, once it is predicted to gain under 4 meV more in the first or 8 meV in the second, and that gain is counted. One that runs out of steps may have up to 50 meV left. The size correction (after Kumagai and Oba) uses a static permittivity of 13 to 63 by axis, from our DFT code's perturbation theory with r²SCAN. That functional gives this crystal a direct gap of only 0.40 eV, so the permittivity is a rough one, from a coarse k-mesh that avoids the points of high symmetry.", "Aligned by the mean electrostatic potential, HSE06's valence-band top lies 0.12 eV below r²SCAN+rVV10's, and its conduction-band bottom 0.20 eV above r²SCAN+rVV10's, whose gap is 0.11 eV with the supercell's settings. These values leave out spin–orbit coupling, which widens the ground state's gap by 0.02 eV. Unless it is said below, a deep level stays put while those edges move, so its depth changes by that edge's shift.", "The level (0/−1) is shallow: no deeper state of its hole was found by a search that began in PBEsol, and a hydrogen-like model with a calculated band mass of 0.43 free-electron masses binds it by under 0.01 eV.", "At a charge of −1, it has 6 Se at 2.57 to 2.60 Å, where Te had 6 Se at 2.80 Å.", "These energies put the crystal 63 meV per atom above its competing phases of other formulas, so it is taken as level with them, which narrows the chemical potentials' range or fixes them.", "No growth is in equilibrium with so unstable a crystal. Its own atoms' chemical potentials are on average 0.06 eV higher than those that are used, and one element's may be many times that, which would shift the formation energies, but not the levels.", "The remaining notes are on the crystal's structure and ground state.", "The crystal's relaxation began in space group P-1 with 6 atoms in the primitive cell, and ended within 0.03 Å of the higher symmetry of space group C2/m."]}, "run_times": {"this_property": ["Our DFT code, r²SCAN single point, 2 runs (6 atoms): 6 s (72 k-points) and 15 s (288 k-points) on 4 vCPUs (AMD EPYC).", "Our DFT code, r²SCAN single point with band energies (6 atoms, 160 k-points, bands at 390 k-points): 10 s on 16 vCPUs (AMD EPYC).", "Our DFT code, r²SCAN single point with band energies, 2 runs (6 atoms, 160 k-points): 14 s (bands at 91 k-points) and 14 s (bands at 90 k-points) on 4 vCPUs (AMD EPYC).", "Our DFT code, HSE06 single point with band energies, 3 runs (6 atoms, 112 k-points): from 3.0 min (bands at 9 k-points) to 4.0 min (bands at 14 k-points) on 16 vCPUs (AMD EPYC), summing to 10 min.", "Our DFT code, HSE06 single point (6 atoms, 112 k-points): 87 s on 16 vCPUs (AMD EPYC).", "Our DFT code, r²SCAN single point with band energies (6 atoms, 128 k-points, bands at 4 k-points): 10 s on 4 vCPUs (AMD EPYC).", "Our DFT code, r²SCAN DFPT permittivity and Born charges with their ground state (6 atoms, 72 k-points): 91 s on 16 vCPUs (AMD EPYC).", "Our DFT code, r²SCAN DFPT Γ-point phonons with their ground state (6 atoms, 72 k-points): 4.5 min on 16 vCPUs (AMD EPYC).", "pydefect, finite-size charge corrections, 14 runs: 2 to 3 s each on 4 vCPUs, summing to 31 s.", "Its runs, timed or not, include those on the perfect crystal, and any on an element, but not those behind its hull of competing phases."]}}